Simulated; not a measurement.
{"property": "capture of carriers at a defect's level", "host": "crystalline InGaZnO₄, with Ga and Zn ordered in rows", "formula": "InGaZnO4", "space_group": "P2/m", "defect": "Al on a site of Ga next to a vacancy of Ga", "symbol": "Al_Ga–v_Ga", "level": "(-1/-2)", "method": "Every value is calculated by DFT, and not measured, in our plane-wave PAW DFT code. Each is under its method's name: the screened hybrid HSE06; DD-r²SCAN, which is r²SCAN with a share of 1/ε∞ = 0.247 of unscreened exact exchange; the middle-range hybrid HISS; or plain r²SCAN, whose gap is too narrow. The cell has 168 sites, on r²SCAN's lattice, with one mean-value k-point and smooth cutoffs centred on 510 eV (HSE06 and HISS) and 540 eV (DD-r²SCAN and r²SCAN). Each charge's start came from a search of many sites, shapes and spins in r²SCAN and HSE06, on an earlier build. HSE06 relaxed those starts. To find two states that a downhill path joins, one charge's structure is then given the other charge and relaxed. Each method relaxed both states at those spins, and followed each along the line through the minima, with closed shells kept unpolarised. Lower electronic states were searched for at both minima's structures, and not at the other points. The points take a looser SCF tolerance than the default, which moved a test's energy by under 0.2 meV. Where the carrier leaves its orbital on the defect, the difference of the two curves is extended as a straight line. Levels have Kumagai and Oba's correction (Phys. Rev. B 89, 195205), and count from that method's own band edges. The ions beyond the cell are added, as a second vibration that a point charge displaces, to the relaxation energies, Huang–Rhys factors, light, barriers and cross-sections. Cross-sections follow Alkauskas, Yan and Van de Walle (Phys. Rev. B 90, 075202), on each method's anharmonic curves. All take HSE06's electron–phonon coupling with the bands within 26 meV of the edge, uncorrected for the cell's charge, and a point charge's Sommerfeld factor at HSE06's harmonic mean mass. That analysis is by our own code. There is no spin–orbit coupling, dispersion term, vibrational entropy or narrowing of the gap by vibrations.", "lab_check": {"result": "This kind missed most of the marks that were set before it was compared with measurements. Only its levels passed. The figures are HSE06's, mostly for Si, Ge and GaN, and no gate oxide or silicon nitride was checked.", "levels": "Passed in HSE06 and DD-r²SCAN, and missed in the other two. 55 of 57 were found, and missed by 0.13 eV on average (10% of the gap), and by up to 0.67. DD-r²SCAN's missed by 0.13, HISS's by 0.18 and r²SCAN's by 0.28. Differences within a host missed by 0.14 eV, which is 90% of their mean size, though those over 0.2 eV had the right sign in 93% of pairs. The only three in oxides (Ga₂O₃ and ZnO) were all about 0.4 eV too shallow (34 to 71% of their depth). HSE06's gaps of GaN and AlN are 8% too narrow, and the other hybrids' 5 to 16% too wide. Oxides' gaps may be further off.", "relaxation_energies": "Missed. 20 were too large by 0.17 eV on average (53% of the measured mean), as an offset and not a factor, and the other hybrids' were larger still. In GaN about 0.07 eV of that comes from how the measured ones are defined. Changes within a host were good to 28%, and those over 0.1 eV had the right sign in 96% of pairs. Ten phonon energies were 37% too low, largely as they leave out the ions beyond the cell.", "light": "Missed. All 16 energies were too low, by 0.45 eV on average (17%; DD-r²SCAN's missed by 12% and HISS's by 11%) and by up to 1.3 in ZnO, though changes over 0.2 eV within a host all had the right sign. Ten widths in GaN were within 11% on average, but their order was unreliable.", "cross_sections": "Missed badly. 30 of 44 got a value. The 16 that release under three times their relaxation energy were off by a median factor of 10, and by up to 10⁵. The other 14 were off by a median factor of about 6,000, and by up to 10¹⁰ or more, nearly all too low, as were all 7 at attractive centres.", "barriers": "Missed. The cross-sections' own had a value for only 11, which missed by 0.02 eV on average, or as much as their size. Of the 16 classical barriers on the curves, 8 were under 0.1 eV, and the rest were 0.12 to 2.3 eV. So a high barrier or a small cross-section here doesn't show that the real capture is slow."}, "known_error": "A random sample, of 69 levels of 25 defects, was repeated in HSE06 in a cell about twice as large, at one k-point. In gaps over 2 eV the levels moved by 0.3% of the gap on average, the relaxation energies by 1.5% of their mean and the barriers by 5% of theirs. In narrower gaps those were 1.3%, 7% and 27%, the last mostly in a few cases. Cross-sections typically moved under twofold, but at worst by over 10⁵ (in Ge). By the later, fuller set of those repeats, about one in nine distances between the minima, and one in seven Huang–Rhys factors, moved by 10% or more. Searching 26 crossings in all coordinates changed their barriers by about 20% of their mean, and lowered 5 by over 0.1 eV. In a small cell, VASP's HSE06 repeated 172 sums of the two relaxation energies to 0.3% of their mean in the wider gaps, and to 0.5% in the narrower. In one more it ended in another electronic state, and was 55% higher. A barrier that rests on an extended curve is rough. Searching 61 defects again, with three times the random moves, found a lower state at 7 of their 183 stable charges (4%).", "definitions": "Q is the mass-weighted distance along the straight line from the higher charge's minimum (x = 0) to the lower's (x = 1). A charge's relaxation energy is its energy at the other's structure above its own minimum. Its phonon energy is from the cell's curvature along Q about that minimum, and its Huang–Rhys factor counts the phonons in its relaxation. A barrier on the curves is the least classical energy at which the two states meet, with the carrier at its band's edge. Tunnelling or a crossing off the line can make a real activation energy far lower, and a repulsive centre's field adds to it. Marcus's is (released − λ)²/4λ, for the mean relaxation energy λ, where the two are within twofold. A capture is inverted if it releases more than the final charge's relaxation energy. Light's energies are vertical ones, between the level and that band's edge. They're given where they lie in the gap and both charges keep the carrier on the defect, and don't show that it glows. A width is at half height, for a Gaussian. It takes one vibration along the line for all those in the cell, and so is narrower than they would give wherever soft and stiff ones both take part. A cross-section is for direct capture by many phonons alone, into one final structure, and is the coefficient over √(3kT/m), with the density-of-states mass. It leaves out capture through excited or hydrogen-like states, other vibrations, Auger capture and light, so a real one can be far larger. The carrier is taken to be in its band, though many oxides trap holes by themselves. A host's atom between the sites, with an empty site beside it, has sometimes just swung aside by about 1 Å, with its bonds whole. A small v is a vacancy.", "notes_with_values_in_HSE06_unless_they_name_another_method": ["Some of these results are doubtful; see the notes after them."], "band_gap_eV": {"HSE06": 3.02, "DD-r²SCAN": 4.08, "HISS": 4.04, "r²SCAN": 1.79}, "level_above_valence_band_eV": {"HSE06": 0.15, "DD-r²SCAN": 0.18, "HISS": 1.8, "r²SCAN": 0.42}, "distance_between_the_minima_u½Å": {"HSE06": 1.68, "DD-r²SCAN": 1.86, "HISS": 5.76, "r²SCAN": 2.46}, "longest_move_of_an_atom_Å": {"HSE06": 0.1, "DD-r²SCAN": 0.11, "HISS": 0.97, "r²SCAN": 0.16}, "part_of_each_relaxation_energy_from_ions_beyond_the_cell_eV": 0.26, "states": [{"charge": -1, "net_spin_μB": 0, "structure_in_HSE06": "One Al lies on a 5-fold site of Ga, with 5 O at 1.80 to 1.92 Å. A 5-fold site of Ga is empty, 3.10 Å from the Al.", "relaxation_energy_eV": {"HSE06": 0.49, "DD-r²SCAN": 0.55, "HISS": 2.63, "r²SCAN": 0.45}, "phonon_energy_meV": {"HSE06": 27, "DD-r²SCAN": 28, "HISS": 73, "r²SCAN": 17}, "Huang_Rhys_factor": {"HSE06": 12.0, "DD-r²SCAN": 14.0, "HISS": 36.0, "r²SCAN": 15.0}}, {"charge": -2, "net_spin_μB": 1, "structure_in_HSE06": "One Al lies on a 5-fold site of Ga, with 5 O at 1.81 to 1.92 Å. A 5-fold site of Ga is empty, 3.16 Å from the Al.", "relaxation_is_a_rough_one_from_an_extended_curve_in": "HISS", "relaxation_energy_eV": {"HSE06": 0.54, "DD-r²SCAN": 0.61, "HISS": 5.21, "r²SCAN": 0.32}, "phonon_energy_meV": {"HSE06": 29, "DD-r²SCAN": 30, "HISS": 37, "r²SCAN": 18}, "Huang_Rhys_factor": {"HSE06": 13.0, "DD-r²SCAN": 16.0, "HISS": 140.0, "r²SCAN": 7.1}}], "electron_capture": {"reaction": "Al_Ga–v_Ga(-1) + e⁻ → Al_Ga–v_Ga(-2)", "centre": "repulsive", "energy_released_eV": {"HSE06": 2.87, "DD-r²SCAN": 3.91, "HISS": 2.25, "r²SCAN": 1.37}, "barrier_on_the_curves_eV": {"HSE06": "over 2.5", "DD-r²SCAN": "not found, as the level stops moving", "r²SCAN": "not found, as the level stops moving"}, "Marcus's_barrier_eV": {"HSE06": "over 2.5", "DD-r²SCAN": "over 2.5", "HISS": 0.18, "r²SCAN": 0.63}, "emitted_light_eV": {"HSE06": 2.33, "DD-r²SCAN": 3.29, "r²SCAN": 1.05}, "its_width_at_0_K_eV": {"HSE06": 0.38, "DD-r²SCAN": 0.4, "r²SCAN": 0.32}, "no_cross_section": "No usable electron–phonon coupling was obtained."}, "hole_capture": {"reaction": "Al_Ga–v_Ga(-2) + h⁺ → Al_Ga–v_Ga(-1)", "centre": "attractive", "energy_released_eV": {"HSE06": 0.15, "DD-r²SCAN": 0.18, "HISS": 1.8, "r²SCAN": 0.42}, "barrier_on_the_curves_eV": {"HSE06": 0.07, "DD-r²SCAN": 0.07, "r²SCAN": 0.0}, "Marcus's_barrier_eV": {"HSE06": 0.07, "DD-r²SCAN": 0.07, "HISS": 0.29, "r²SCAN": 0.0}, "absorbed_light_that_frees_the_carrier_eV": {"HSE06": 0.69, "DD-r²SCAN": 0.79, "r²SCAN": 0.74}, "no_cross_section": "No usable electron–phonon coupling was obtained."}, "agreement_between_methods": {"the_level_lies": {"in the gap's lower half": "HSE06, DD-r²SCAN, HISS and r²SCAN"}, "the_lower_barrier_on_the_curves_is": {"the hole's": "HSE06 and HISS"}, "the_electron's_capture_is": {"inverted": "HSE06, DD-r²SCAN and r²SCAN", "not inverted": "HISS"}, "the_hole's_capture_is": {"not inverted": "HSE06, DD-r²SCAN, HISS and r²SCAN"}, "range_of_λ_among_the_hybrids_as_percent_of_its_mean": 204}, "atoms_in_HSE06": {"orbital_that_takes_the_carrier": "By Löwdin's projections at x = 0.5 and one k-point, which can make like atoms differ, it has 22% on O1 (mostly p), 14% on O2 (mostly p), 8% on O7 (mostly p) and 8% on O8 (mostly p), and 5% on the half of the atoms that is furthest from the defect.", "bonds_and_near_distances_that_change_most_Å_from_-1_to_-2": ["Zn2–O1 1.983 → 2.080", "O1–Zn1 1.984 → 2.078", "Ga1–O9 2.291 → 2.365", "O1–O7 2.955 → 3.018", "O2–O1 2.630 → 2.573", "O1–O8 2.955 → 3.011", "Zn1–O10 2.017 → 2.063", "O2–Al1 1.854 → 1.814", "Zn2–O11 2.023 → 2.063"], "shortest_distances_between_a_vacancy's_neighbours_Å": ["O–O 2.63 → 2.57 (2.61 in the perfect crystal)", "O–O 2.96 → 3.01 (2.72 in the perfect crystal)", "O–O 2.96 → 3.02 (2.72 in the perfect crystal)", "O–O 3.31 → 3.34 (2.85 in the perfect crystal)", "O–O 3.32 → 3.36 (2.85 in the perfect crystal)", "O–O 3.41 → 3.45 (2.91 in the perfect crystal)"], "columns": "atom | place at x = 0, in Å from the defect's middle | move to x = 1, in Å | moments at x = 0 and 1, in μB | Bader charges likewise", "nearest_atoms": ["Al1 | 0.84 0.48 -1.21 | 0.09 0.05 0.01 | 0.00 0.01 | 2.58 2.57", "O1 | -0.72 -0.42 -1.13 | 0.06 0.03 -0.03 | 0.00 0.74 | -1.25 -0.94", "O2 | 0.97 0.56 0.64 | -0.01 -0.01 -0.03 | 0.00 0.13 | -1.24 -1.36", "O3 | 2.39 -0.54 -1.18 | 0.04 0.00 -0.04 | 0.00 0.00 | -1.45 -1.47", "O4 | 0.73 2.34 -1.17 | 0.02 0.03 -0.02 | 0.00 0.00 | -1.45 -1.47", "O5 | 0.84 0.49 -3.13 | -0.02 -0.01 0.01 | 0.00 0.04 | -1.42 -1.42", "O6 | -0.85 -0.49 3.33 | 0.00 0.00 0.02 | 0.00 0.00 | -1.22 -1.27", "O7 | -2.68 0.64 0.81 | -0.02 0.00 0.01 | 0.00 0.01 | -1.18 -1.30", "O8 | -0.78 -2.65 0.81 | -0.01 -0.02 -0.01 | 0.00 0.01 | -1.18 -1.30", "Zn1 | -2.49 0.47 -1.19 | -0.05 0.03 0.03 | 0.00 0.01 | 1.41 1.37", "Zn2 | -0.84 -2.40 -1.19 | 0.00 -0.06 0.01 | 0.00 0.01 | 1.41 1.37", "Ga1 | 0.83 -3.37 1.23 | -0.02 0.01 0.01 | 0.00 0.00 | 1.98 1.97", "O9 | 0.90 -3.38 -1.06 | 0.03 0.00 -0.07 | 0.00 0.00 | -1.32 -1.35", "O10 | -2.54 0.43 -3.21 | 0.01 -0.01 -0.02 | 0.00 0.01 | -1.26 -1.30", "O11 | -0.89 -2.44 -3.21 | -0.01 0.02 -0.03 | 0.00 0.01 | -1.26 -1.30"]}, "curves_in_HSE06": {"columns": "x | Q in u½Å | the cell's energy in eV above its own minimum, of Al_Ga–v_Ga(-1) | of Al_Ga–v_Ga(-2). Brackets mark a point that the curve leaves out, as one charge's electrons are changing their state there or before it, and a dash one that wasn't obtained.", "points": ["-2.80 | -4.70 | 2.621 | 3.662", "-2.13 | -3.58 | 1.426 | 2.360", "-1.47 | -2.46 | 0.628 | 1.463", "-0.76 | -1.27 | 0.156 | 0.821", "0.00 | 0.00 | 0.000 | 0.279", "0.25 | 0.42 | 0.015 | 0.159", "0.50 | 0.84 | 0.060 | 0.071", "0.75 | 1.26 | 0.132 | 0.018", "1.00 | 1.68 | 0.230 | 0.000", "1.70 | 2.85 | 0.624 | 0.143", "2.43 | 4.08 | 1.201 | 0.599", "3.19 | 5.36 | (1.954) | 1.395", "4.01 | 6.72 | – | 2.592"]}, "host_crystal": {"primitive_cell_Å": ["6.6346 0.0248 0.0275", "-1.6479 2.8543 0.0000", "1.6985 0.9806 8.6074"], "supercell_matrix": [[-2, -3, 1], [0, 3, -1], [-1, -3, -1]], "nearest_image_Å": 13.2, "means_over_directions_in_r²SCAN": {"optical_permittivity": 4.05, "static_permittivity": 11.9, "mean_longitudinal_optical_phonon_meV": 70}, "masses_of_one_band_and_valley_in_HSE06": {"electron": {"density_of_states": 0.25, "harmonic_mean": 0.25}, "hole": {"density_of_states": 2.1, "harmonic_mean": 1.7}}}, "notes_on_the_results": {"notes_with_values_in_HSE06_unless_they_name_another_method": ["This Al_Ga–v_Ga(-1) lies 1.28 eV above the lowest that was found at that charge, and so is metastable. The level between the two charges' lowest states is at 1.42 eV from the valence band's edge.", "Al_Ga–v_Ga(-1) is never the lowest charge (a negative U), by at least 0.22 eV: 0 and -2 are equal at 1.65 eV from the valence band's edge.", "At its own structure Al_Ga–v_Ga(-1) has a lower electronic state than the one whose values are given: by 0.70 eV in HSE06 (net spin 2 μB), 0.98 eV in DD-r²SCAN (net spin 2 μB) and 0.21 eV in r²SCAN (net spin 2 μB).", "At the other charge's structure Al_Ga–v_Ga(-1) has a lower electronic state than the one whose values are given: by 0.84 eV in HSE06 (net spin 2 μB), 1.21 eV in DD-r²SCAN (net spin 2 μB), 1.43 eV in HISS (net spin 2 μB) and 0.31 eV in r²SCAN (net spin 2 μB).", "In DD-r²SCAN and r²SCAN the level stops moving along the line before it reaches the conduction band. An excited state, which an extended curve may follow, or other motions could still take it there, so this doesn't show that electrons are captured slowly.", "In HISS an atom ended over 0.25 Å from its start, so the values are for another structure than HSE06's.", "In HISS an atom moves by over 0.6 Å, so one straight vibration describes the change only roughly.", "In r²SCAN Al_Ga–v_Ga(-1) has a partly filled level, so its values are less sure."]}, "run_times": ["HSE06 relaxation and search for lower electronic states in our DFT code, 4 runs (167 atoms): 24 to 152 s each on one H100.", "HSE06 in our DFT code: both charges' relaxations, the points of both curves, and the searches for lower electronic states (167 atoms): 394 s on one H100.", "HSE06 relaxation of the perfect supercell, and band edges in the primitive cell, in our DFT code (168 atoms): 20 s on one H200.", "HSE06 electron–phonon couplings with the band edges in our DFT code (167 atoms): 82 s on one H100.", "DD-r²SCAN in our DFT code: both charges' relaxations, the points of both curves, and the searches for lower electronic states (167 atoms): 497 s on one H100.", "DD-r²SCAN relaxation of the perfect supercell, and band edges in the primitive cell, in our DFT code (168 atoms): 27 s on one H200.", "HISS in our DFT code: both charges' relaxations, the points of both curves, and the searches for lower electronic states (167 atoms): 516 s on one H100.", "HISS relaxation of the perfect supercell, and band edges in the primitive cell, in our DFT code (168 atoms): 41 s on one H200.", "r²SCAN in our DFT code: both charges' relaxations, the points of both curves, and the searches for lower electronic states (167 atoms): 1,349 s on 32 vCPUs (Intel Xeon 6975P-C).", "r²SCAN relaxation of the perfect supercell, and band edges in the primitive cell, in our DFT code (168 atoms): 18 s on 32 vCPUs (AMD EPYC)."]}